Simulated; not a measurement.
{"formula": "V7W2Mo2", "space_group": "C2/m", "property": "orbital make-up of the electronic states", "method": {"name": "r²SCAN, with Löwdin's projections of the states", "program": "our DFT code", "known_error": "In our tests on 61 crystals, our DFT code and VASP agreed within 0.05 eV on a centre and 1 point on a share nine times in ten, but another choice of orbitals often changes a share by 10 to 60% of itself, and typically moves a centre by 0.1 eV, or by 0.3 for an early metal's d and 0.7 for a metal's p."}, "notes": ["Our DFT code projects the states on free atoms' orbitals, made orthogonal by Löwdin's method, and our own script averages over energy, so counts and shares are approximate.", "A shell's centre is the mean energy of the middle 80% of its filled states, over all its element's atoms, and its marks are the means around their 10% and 90% points. Its count includes its share of the bonds, so a formally empty shell has one too.", "Energies are from the Fermi level, and states are counted down to −17 eV. A shell may have gaps between its marks, so its centre is a mean and needn't be a level. Weight in a distant band can pull a mark far out, and the centre too.", "Densities of states are of both spins, and are converged to about 5%, except beside narrow peaks and in dips. Those at the Fermi level are averaged over about 0.1 eV, so beside a steep edge they take in its tail.", "The rest of the states lies in shells that aren't named, such as most elements' outer s, or in no orbital, as between the atoms. Most metals' empty p shells aren't projected on, so their neighbours' counts and shares take in part of that weight.", "These states are calculated without spin–orbit coupling, which would split W 5d.", "The remaining notes are on the crystal's structure and ground state.", "r²SCAN can give a metal moments that are too large, or that the real one lacks, and can choose the wrong order."], "structure": {"cell": {"a": 12.705, "b": 4.282, "c": 6.655, "beta": 120.68}, "sites": [["V", "2a", 0, 0, 0], ["V", "4i", 0.091, 0, 0.4539], ["V", "4i", 0.1806, 0, 0.9139], ["V", "4i", 0.3625, 0, 0.8147], ["W", "4i", 0.4532, 0, 0.2671], ["Mo", "4i", 0.271, 0, 0.3587]], "relaxed_in": "r²SCAN", "starting_structure": "a calculated one from the Alexandria database"}, "values": {"filled_shells": {"V 3d": {"electrons_per_atom": 3.9, "centre_eV": -1.52, "lower_mark_eV": -3.4, "upper_mark_eV": -0.3}, "W 5d": {"electrons_per_atom": 5.1, "centre_eV": -2.29, "lower_mark_eV": -3.9, "upper_mark_eV": -0.7}, "Mo 4d": {"electrons_per_atom": 5.4, "centre_eV": -2.21, "lower_mark_eV": -3.9, "upper_mark_eV": -0.7}}, "states_at_the_fermi_level_per_eV_per_atom": 0.97, "mean_states_per_eV_per_atom_in_ranges_from_the_fermi_level": {"−1.5 to 0 eV": 1.42, "−0.3 to 0 eV": 1.17, "0 to 0.3 eV": 0.84, "0 to 1.5 eV": 0.64}, "shares_at_the_fermi_level_percent": {"V 3d": 70, "W 5d": 8, "Mo 4d": 8, "the rest": 14}, "states_at_the_fermi_level_per_eV_per_atom_of_its_element": {"V 3d": 1.07, "W 5d": 0.42, "Mo 4d": 0.42}}, "ground_state": {"method": "r²SCAN", "program": "our DFT code", "energy_above_hull_meV_per_atom": 6, "magnetic_order": "ferromagnetic"}, "notes_on_the_results": {"notes": ["Within 1.5 eV of the Fermi level the density of states, per eV and atom and averaged over about 0.1 eV, is highest (1.67) at −0.65 eV. It stays above half of that from −2.23 to +0.18 eV, which reaches beyond those 1.5 eV. Within 1.5 eV of the Fermi level it is lowest (0.47) at +0.65 eV."]}, "run_times": {"this_property": ["Our DFT code, r²SCAN single point with density of states (11 atoms, 486 k-points, 3,468-point k-mesh for the density of states, spin-polarised): 3.9 min on 16 vCPUs (AMD EPYC)."]}}